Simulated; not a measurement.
{"molecule": "Rh(OH)", "what": "How hydroxorhodium ionises, takes up an electron and breaks into ions, in the gas", "formula": "HORh", "ligands": {"OH": "hydroxo"}, "about": "Each species is calculated as one molecule in vacuum, in its lowest form found. Molecules are chosen to fill series, and some have never been made.", "series": ["The ions of M(OH), in the gas", "The ions of RhX, in the gas", "The ions of RhFₙ(OH), in the gas", "The ions of RhClₙ(OH), in the gas", "The ions of Rh(OH)ₙ, in the gas", "Ions by the loss of OH from M(OH), in the gas", "Ions by the loss of X from RhX, in the gas", "Ions by the loss of OH from RhFₙ(OH), in the gas", "Ions by the loss of OH from RhClₙ(OH), in the gas", "Ions by the loss of OH from Rh(OH)ₙ, in the gas"], "method": {"program": "PySCF 2.15.1, with density fitting. Our own code converges most of its orbitals, by direct minimisation, moves the atoms, and does some of its sums in a faster order.", "structures": "Relaxed in ωB97X-D3(BJ) and def2-TZVP (def2-SVP on C and H past 12 atoms), with core potentials beyond Kr, and with diffuse s and p functions for an anion. Differences of its forces gave the harmonic vibrations. Hirshfeld's charges and spins rest on spherical, spin-restricted Hartree–Fock atoms in their ground configurations, with fractional fillings.", "search": "A neutral's shapes, conformers and spins were searched with the learned potential OrbMol-v2, and then with DFT. Each ion was relaxed in its likely spins, first in def2-SVP, from the neutral's structure, from forms that the potential proposed and, with up to 8 atoms, from stretched and bent ones. It's the lowest form that any start reached, even if its bonds changed. Other isomers weren't searched for, and may lie lower.", "energies": "Differences of single points on those structures, with all electrons and scalar relativity (X2C), in x2c-TZVPPall with diffuse s, p and d functions (on H, x2c-TZVPall with a diffuse s). Each electronic state is the lowest found in ωB97X-D3(BJ), and the other methods start from it. Open shells are unrestricted, and so is a singlet where that was found to lower it. The main method is ωB97M-V, whose VV10 term is added after convergence, and B2GP-PLYP is a double hybrid. Each species has the spin that is lowest in ωB97M-V, unless all three other functionals put another lower. PBE0, and r²SCAN more so, tend to spread a hole or an extra electron too widely, which makes such ions too stable. An anion counts only if it holds its electron, in ωB97M-V and at its own structure, since the energy of one that doesn't depends on the basis.", "CCSD(T)": "On BHandHLYP's determinant of the same state, in x2c-QZVPPall with diffuse s to f functions (on H, x2c-TZVPPall with diffuse s and p). The empty orbitals are cut to the natural ones with fillings over about 10⁻⁴, and MP2 adds the rest. The valence is correlated, with the outer core of groups 1 to 12 and the filled d shell of groups 13 and 14. It isn't extrapolated to a complete basis.", "shared_terms": "Every method's value includes the same spin–orbit shift, from two-component X2C with Boettger's screening, in a split-valence basis, with 30% exact and 70% non-collinear Slater exchange, whose spin part is scaled where a transition metal's spin would otherwise change. In tests that scaling itself lowered a state by up to 0.14 eV (2% of an ionisation energy), and which states had it isn't recorded. The shift can also miss much of a degenerate level's lowering, which matters most in small radicals of heavy metals. Adiabatic values and thresholds are for 0 K, with the same unscaled zero-point energies. Vertical ones have none. An affinity is positive where the anion lies below the neutral.", "neutrals_whose_search_was_refined_in_PBE0-D3(BJ)_in_dft": ["OH"]}, "checks_against_measurements": ["On 24 measured vertical ionisation energies of transition metals' compounds (d⁰ and d¹⁰ halides and oxides, metallocenes and two carbonyls), ωB97M-V is off by a mean of 0.22 eV (2.3%), which passes the limit of 5% that was set beforehand, as do its trends. It had no case like this one, so this counts as unchecked.", "On 23 measured adiabatic ionisation energies of transition metals' compounds (small oxides, carbonyls, Cp compounds and three monofluorides), ωB97M-V is off by a mean of 0.22 eV (2.9%), which passes the limit of 5% that was set beforehand, as do its trends. It had no case like this one, so this counts as unchecked.", "On 36 measured adiabatic electron affinities of transition metals' compounds (mostly oxides and carbonyls, with only two halides), ωB97M-V is off by a mean of 0.20 eV (9.8%), which passes the limit of 12% that was set beforehand, as do its trends. It had no case like this one, so this counts as unchecked.", "On 14 measured vertical detachment energies (two thirds of them of metal halides' closed-shell anions), ωB97M-V is off by a mean of 0.13 eV (2.7%), but that is too few to judge. It gave no value for 1 more. Its mean signed error is -2.0%, and its largest is 0.22 eV. Its differences between related molecules are 17% off, and 5 of the 5 that are clearly not zero have the right sign. The other methods' mean errors are PBE0-D3(BJ) 11.1% on 14, r²SCAN-D4 15.0% on 14, B2GP-PLYP-D3(BJ) 5.4% on 14, CCSD(T) 1.2% on 14.", "On 16 measured thresholds of dissociative ionisation (of halomethanes, three hydrides and three carbonyls), ωB97M-V is off by a mean of 0.25 eV (2.1%), which passes the limit of 3% that was set beforehand, as do its trends. It had no case like this one, so this counts as unchecked.", "Vertical affinities and the other thresholds have no check of their own."], "check_of_the_search": "120 of these molecules, of up to 25 atoms, were drawn at random and calculated again from other starts, with twice the search. Of 63 main-group ones, 59 kept their ionisation energies and adiabatic affinity within 0.05 eV (about 0.5% of an ionisation energy), and in 1 a value changed by over 0.2 eV or only one search found the ion. Of 57 with a transition metal, 54 kept their ionisation energies and adiabatic affinity within 0.05 eV (about 0.5% of an ionisation energy), and in none a value changed by over 0.2 eV or only one search found the ion.", "check_in_a_second_code": "Psi4 1.11 repeated ωB97M-V's single points for 56 small molecules drawn at random, from its own first guess and with no search for the electronic state. Of 99 adiabatic ionisation energies and affinities, 88 agree within 0.02 eV (about 0.2% of an ionisation energy, or 1% of an affinity), and 9 differ by over 0.1 eV. In 8 of those Psi4's total energies are the higher, as they would be if it stopped in a higher state. The median difference is 0.3 meV. ", "doubts": ["One determinant may give only part of the spin–orbit lowering of the free Rh, so thresholds that produce it may be too high.", "One determinant may give only part of the spin–orbit lowering of the free Rh⁺, so thresholds that produce it may be too high.", "One determinant may give only part of the spin–orbit lowering of the free Rh⁻, so thresholds that produce it may be too high.", "Some of these results are doubtful; see the notes after them."], "ionisation": {"vertical_ionisation_energy": {"eV": {"ωB97M-V": 8.46, "PBE0-D3(BJ)": 8.31, "r²SCAN-D4": 8.24, "B2GP-PLYP-D3(BJ)": 8.51, "CCSD(T)": 8.41}, "agreement": "They agree on its sign, and span 0.27 eV (3% of ωB97M-V's).", "of_which_eV": {"spin–orbit": -0.02}}, "adiabatic_ionisation_energy": {"eV": {"ωB97M-V": 8.42, "PBE0-D3(BJ)": 8.28, "r²SCAN-D4": 8.22, "B2GP-PLYP-D3(BJ)": 8.39, "CCSD(T)": 8.37}, "agreement": "They agree on its sign, and span 0.20 eV (2% of ωB97M-V's).", "of_which_eV": {"zero-point": 0.0, "spin–orbit": -0.03}}, "the_ion's_relaxation_from_the_neutral's_structure_in_ωB97M-V_eV": -0.03, "the_orbital_that_is_emptied_in_ωB97M-V": {"percent_on": {"Rh 4d": 100}, "rms_radius_Å": 1.0, "without_that_electron_it_is_a": "quartet"}}, "attachment": {"vertical_electron_affinity": {"eV": {"ωB97M-V": 0.85, "PBE0-D3(BJ)": 0.94, "r²SCAN-D4": 1.07, "B2GP-PLYP-D3(BJ)": 0.89, "CCSD(T)": 1.07}, "agreement": "They agree on its sign, and span 0.22 eV (26% of ωB97M-V's).", "of_which_eV": {"spin–orbit": 0.08}}, "adiabatic_electron_affinity": {"eV": {"ωB97M-V": 0.93, "PBE0-D3(BJ)": 0.99, "r²SCAN-D4": 1.13, "B2GP-PLYP-D3(BJ)": 0.96, "CCSD(T)": 1.12}, "agreement": "They agree on its sign, and span 0.20 eV (22% of ωB97M-V's).", "of_which_eV": {"zero-point": 0.01, "spin–orbit": 0.09}}, "anion's_vertical_detachment_energy": {"eV": {"ωB97M-V": 0.99, "PBE0-D3(BJ)": 1.07, "r²SCAN-D4": 1.2, "B2GP-PLYP-D3(BJ)": 1.02, "CCSD(T)": 1.18}, "agreement": "They agree on its sign, and span 0.21 eV (21% of ωB97M-V's).", "of_which_eV": {"spin–orbit": 0.08}}, "the_ion's_relaxation_from_the_neutral's_structure_in_ωB97M-V_eV": -0.06, "the_extra_electron's_orbital_in_the_relaxed_anion_in_ωB97M-V": {"percent_on": {"Rh 5s": 76, "Rh 4d": 18, "beyond the free atoms' filled and partly filled shells": 5}, "rms_radius_Å": 2.3, "without_that_electron_it_is_a": "triplet"}}, "breaking": {"a_threshold_is": "The least energy that an electron has to bring, for two parts at rest in their lowest forms. An ion can appear later than that, since no barrier or rate of breaking is calculated, and attachment happens only at the molecule's resonances, which aren't calculated either. A negative threshold means that the step gives out energy. To break a bond into neutrals or an ion pair, an electron usually has to excite the molecule first, which can take several eV more than the energy given. Only the breaks that are listed were calculated, and another, such as one within a ligand or the loss of H2 or HX, may need less.", "breaks": [{"parts": [{"species": "Rh", "name": "rhodium atom", "spins": {"Rh": "quartet", "Rh⁺": "triplet", "Rh⁻": "triplet"}, "in_ωB97M-V_eV": {"adiabatic ionisation energy": 7.11, "adiabatic electron affinity": 1.0}}, {"species": "OH", "name": "hydroxyl radical", "spins": {"OH": "doublet", "OH⁺": "triplet", "OH⁻": "singlet"}, "in_ωB97M-V_eV": {"adiabatic ionisation energy": 12.98, "adiabatic electron affinity": 1.7}}], "thresholds": [{"bond dissociation energy at 0 K": "Rh(OH) → Rh + OH", "eV": {"ωB97M-V": 3.22, "PBE0-D3(BJ)": 2.92, "r²SCAN-D4": 3.05, "B2GP-PLYP-D3(BJ)": 2.95, "CCSD(T)": 3.02}, "agreement": "They agree on its sign, and span 0.30 eV (9% of ωB97M-V's).", "of_which_eV": {"zero-point": -0.09, "spin–orbit": -0.01}}, {"dissociative ionisation": "e⁻ + Rh(OH) → Rh⁺ + OH + 2 e⁻", "eV": {"ωB97M-V": 10.33, "PBE0-D3(BJ)": 10.44, "r²SCAN-D4": 10.76, "B2GP-PLYP-D3(BJ)": 10.35, "CCSD(T)": 10.45}, "agreement": "They agree on its sign, and span 0.43 eV (4% of ωB97M-V's).", "of_which_eV": {"zero-point": -0.09, "spin–orbit": -0.02}, "dissociation_energy_of_Rh(OH)⁺_into_these_in_ωB97M-V_eV": 1.9}, {"dissociative ionisation": "e⁻ + Rh(OH) → Rh + OH⁺ + 2 e⁻", "eV": {"ωB97M-V": 16.19, "PBE0-D3(BJ)": 15.87, "r²SCAN-D4": 16.05, "B2GP-PLYP-D3(BJ)": 15.88, "CCSD(T)": 15.94}, "agreement": "They agree on its sign, and span 0.32 eV (2% of ωB97M-V's).", "of_which_eV": {"zero-point": -0.13, "spin–orbit": -0.01}, "dissociation_energy_of_Rh(OH)⁺_into_these_in_ωB97M-V_eV": 7.77}, {"dissociative attachment": "e⁻ + Rh(OH) → Rh⁻ + OH", "eV": {"ωB97M-V": 2.21, "PBE0-D3(BJ)": 2.0, "r²SCAN-D4": 2.04, "B2GP-PLYP-D3(BJ)": 1.98, "CCSD(T)": 1.88}, "agreement": "They agree on its sign, and span 0.33 eV (15% of ωB97M-V's).", "of_which_eV": {"zero-point": -0.09, "spin–orbit": -0.02}, "dissociation_energy_of_Rh(OH)⁻_into_these_in_ωB97M-V_eV": 3.15}, {"dissociative attachment": "e⁻ + Rh(OH) → Rh + OH⁻", "eV": {"ωB97M-V": 1.51, "PBE0-D3(BJ)": 1.34, "r²SCAN-D4": 1.44, "B2GP-PLYP-D3(BJ)": 1.22, "CCSD(T)": 1.24}, "agreement": "They agree on its sign, and span 0.29 eV (19% of ωB97M-V's).", "of_which_eV": {"zero-point": -0.09, "spin–orbit": -0.01}, "dissociation_energy_of_Rh(OH)⁻_into_these_in_ωB97M-V_eV": 2.44}, {"ion pair": "e⁻ + Rh(OH) → Rh⁺ + OH⁻ + e⁻", "eV": {"ωB97M-V": 8.62, "PBE0-D3(BJ)": 8.86, "r²SCAN-D4": 9.14, "B2GP-PLYP-D3(BJ)": 8.62, "CCSD(T)": 8.68}, "agreement": "They agree on its sign, and span 0.52 eV (6% of ωB97M-V's).", "of_which_eV": {"zero-point": -0.09, "spin–orbit": -0.02}}]}], "notes": ["In ωB97M-V the lowest dissociative ionisation here is e⁻ + Rh(OH) → Rh⁺ + OH + 2 e⁻, at 10.33 eV. It's the lowest in the other methods too.", "In ωB97M-V the lowest dissociative attachment here is e⁻ + Rh(OH) → Rh + OH⁻, at 1.51 eV. It's the lowest in the other methods too."]}, "structures": [{"species": "Rh(OH)", "spin": "triplet", "⟨S²⟩_in_ωB97M-V": 2.0, "spins_relaxed": ["singlet", "triplet", "quintet"], "electronic_energies_of_other_low_spins_over_this_one_eV": {"singlet": {"ωB97M-V": 0.25, "PBE0-D3(BJ)": 0.28, "r²SCAN-D4": 0.27, "B2GP-PLYP-D3(BJ)": 0.3, "note": "This is a mixture of spins (⟨S²⟩ is 0.82 in ωB97M-V), so the pure singlet's gap may differ much. It's probably about twice as large."}}, "starts_relaxed": {"by the learned potential": 30, "by DFT": 15}, "in_ωB97X-D3(BJ)": {"parts": [{"part": "Rh", "count": 1, "Hirshfeld_charge_e": 0.29, "Hirshfeld_spin": 1.8}, {"part": "OH", "count": 1, "distances_Å": {"Rh–O": 1.911}, "Hirshfeld_charge_e": -0.29, "Hirshfeld_spin": 0.2}], "zero_point_energy_eV": 0.321, "harmonic_wavenumbers_cm⁻¹": "571 759 3853", "atoms_Å": "Rh 0.000 0.000 0.000; O -0.876 1.052 -1.333; H -0.307 1.678 -1.792"}}, {"species": "Rh(OH)⁺", "spin": "quartet", "⟨S²⟩_in_ωB97M-V": 3.76, "spins_relaxed": ["doublet", "quartet"], "electronic_energies_of_other_low_spins_over_this_one_eV": {"doublet": {"ωB97M-V": 0.03, "PBE0-D3(BJ)": 0.15, "r²SCAN-D4": 0.17, "B2GP-PLYP-D3(BJ)": 0.08, "note": "This is a mixture of spins (⟨S²⟩ is 0.93 in ωB97M-V), so the pure doublet's gap may differ much."}}, "starts_relaxed": {"by the learned potential": 32, "by DFT": 10}, "in_ωB97X-D3(BJ)": {"parts": [{"part": "Rh", "count": 1, "Hirshfeld_charge_e": 0.98, "Hirshfeld_spin": 2.42}, {"part": "OH", "count": 1, "distances_Å": {"Rh–O": 1.866}, "Hirshfeld_charge_e": 0.02, "Hirshfeld_spin": 0.58}], "zero_point_energy_eV": 0.32, "harmonic_wavenumbers_cm⁻¹": "645 788 3735", "atoms_Å": "Rh 0.000 0.000 0.000; O -0.821 1.042 -1.313; H -0.319 1.700 -1.825"}}, {"species": "Rh(OH)⁻", "spin": "doublet", "⟨S²⟩_in_ωB97M-V": 1.22, "spins_relaxed": ["doublet", "quartet"], "electronic_energies_of_other_low_spins_over_this_one_eV": {"quartet": {"ωB97M-V": 0.11, "PBE0-D3(BJ)": 0.02, "r²SCAN-D4": 0.04, "B2GP-PLYP-D3(BJ)": -0.02}}, "starts_relaxed": {"by the learned potential": 28, "by DFT": 10}, "in_ωB97X-D3(BJ)": {"parts": [{"part": "Rh", "count": 1, "Hirshfeld_charge_e": -0.53, "Hirshfeld_spin": 0.98}, {"part": "OH", "count": 1, "distances_Å": {"Rh–O": 2.012}, "Hirshfeld_charge_e": -0.47, "Hirshfeld_spin": 0.02}], "zero_point_energy_eV": 0.311, "harmonic_wavenumbers_cm⁻¹": "446 729 3841", "atoms_Å": "Rh 0.000 0.000 0.000; O -0.969 1.102 -1.377; H -0.318 1.687 -1.777"}}], "notes_on_the_results": {"doubts": ["The doublet of Rh(OH)⁺ lies too close to its quartet to be sure of its spin.", "The methods disagree on the spin of Rh(OH)⁻: the quartet is lower in B2GP-PLYP-D3(BJ), by up to 0.02 eV. The relaxed Rh(OH)⁻ is taken as the doublet in every method.", "In ωB97M-V, Rh(OH)⁻ is a mixture of spins (⟨S²⟩ is 1.22, against 0.75 for a pure doublet), and no energy is corrected for that.", "The doublet of Rh lies too close to its quartet to be sure of its spin.", "In ωB97M-V, Rh(OH)⁻ at the neutral's structure is a mixture of spins (⟨S²⟩ is 1.14, against 0.75 for a pure doublet), and no energy is corrected for that.", "The lowest state of Rh(OH)⁻ at the neutral's structure differs from the neutral's by more than one electron's orbital, so a spectrum's first strong band may be another's.", "The lowest state of Rh(OH) at the anion's structure differs from the anion's by more than one electron's orbital, so a spectrum's first strong band may be another's."]}, "run_times": ["search over shapes, conformers and spins, with the learned potential OrbMol-v2 (3 atoms): 13 s on 4 vCPUs (AMD EPYC).", "ωB97X-D3(BJ) relaxations of a neutral species, with its vibrations, and its single points in four functionals and with spin–orbit coupling, and its ions at that structure, its Hartree–Fock orbitals and its dipole in small fields, in PySCF, 3 runs (1 to 3 atoms): 21 to 441 s each on 4 vCPUs (AMD EPYC).", "CCSD(T) in a quadruple-zeta basis, in PySCF, 3 runs (3 atoms): 91 to 246 s each on 8 vCPUs (AMD EPYC).", "search over the ions' shapes, conformers and spins, with the learned potential OrbMol-v2 (3 atoms): 16 s on 4 vCPUs (AMD EPYC).", "ωB97X-D3(BJ) relaxations of a cation, with its vibrations, and its single points in four functionals and with spin–orbit coupling, in PySCF, 3 runs (1 to 3 atoms): 16 to 255 s each on 4 vCPUs (AMD EPYC).", "ωB97X-D3(BJ) relaxations of an anion, with its vibrations, and its single points in four functionals and with spin–orbit coupling, in PySCF, 3 runs (1 to 3 atoms): 16 to 537 s each on 4 vCPUs (AMD EPYC).", "CCSD(T) in a quadruple-zeta basis, in PySCF, 6 runs (1 to 2 atoms): 8 to 63 s each on 4 vCPUs (AMD EPYC)."]}